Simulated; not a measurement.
{"formula": "Co3Ni", "space_group": "R-3m", "property": "electric field gradients and quadrupole couplings", "method": {"name": "r²SCAN", "program": "our DFT code", "known_error": "In our tests on 74 crystals, none a known magnet or with a U, 83 quadrupole couplings lay typically 10% from the measured ones, but small ones can be far off, and in four salts with nearly degenerate d orbitals Fe's Mössbauer splittings were mostly 1.6 to 3 times too large."}, "notes": ["The gradients are for atoms at rest. Vzz is the tensor's principal value of largest size. A coupling is the size of eQVzz/h, for the isotope's tabulated quadrupole moment Q (Stone, IAEA, INDC(NDS)-0833, 2021). A site's number counts its element's sites in the structure's order.", "The gradient at Ni is less sure than the known error says. In our repeats of gradients over 0.3 × 10²¹ V/m² that passed our other checks, our DFT code's and VASP's sizes differed by over a quarter at 17 of 48 sites of Ni and 12 of 44 of Ir, against 4% of all others.", "The gradients are those of the magnetic state, whose order, uneven filling of the orbitals or slight distortion can give a site a gradient or an asymmetry that the structure's symmetry forbids. Where it makes a site's atoms differ, the largest is given. An NQR line leaves out the hyperfine field of that order, which would split it.", "The remaining notes are on the crystal's structure and ground state.", "r²SCAN puts the magnetic metals Cr, Fe and Co too low in energy beside many of their compounds, so one that has been made can seem unstable, most of all where that element is among its competing phases.", "r²SCAN can give a metal moments that are too large, or that the real one lacks, and can choose the wrong order."], "caution": "Some of these results are doubtful; see the notes after them.", "structure": {"cell": {"a": 2.466, "c": 24.348}, "sites": [["Co", "3a", 0, 0, 0], ["Co", "6c", 0, 0, 0.2502], ["Ni", "3b", 0, 0, 0.5]], "relaxed_in": "r²SCAN", "starting_structure": "a calculated one from the Alexandria database"}, "values": {"sites": {"Co1": {"Vzz_1e21_V_per_m2": -0.44, "asymmetry": 0.0, "Vzz_axis": "along c", "isotope": "59Co", "quadrupole_coupling_size_MHz": 4.5, "highest_NQR_line_MHz": 0.965}, "Co2": {"Vzz_1e21_V_per_m2": 1.73, "asymmetry": 0.0, "Vzz_axis": "along c", "isotope": "59Co", "quadrupole_coupling_size_MHz": 17.5, "highest_NQR_line_MHz": 3.76}, "Ni": {"Vzz_1e21_V_per_m2": -0.01}}}, "ground_state": {"method": "r²SCAN", "program": "our DFT code", "energy_above_hull_meV_per_atom": 36, "magnetic_order": "ferromagnetic"}, "notes_on_the_results": {"notes": ["By Löwdin's projections, Co1's d orbitals hold 7.77 electrons, and dxy + dx²−y² − (dxz + dyz)/2 − dz² is −0.01, with z along the axis of Vzz; Co2's d orbitals hold 7.75 electrons, and dxy + dx²−y² − (dxz + dyz)/2 − dz² is +0.05, with z along the axis of Vzz. These counts move charge from anions to cations, so they compare only between sites with like neighbours, and to about 0.03 electron. A positive imbalance makes Vzz more positive, but uneven p orbitals, which aren't counted, often outweigh it.", "At Ni, a coarser mesh of k-points may change the gradient by up to a quarter, or by 0.04 × 10²¹ V/m² where it is small.", "At Ni the asymmetry comes out as 0.00, and 61Ni's coupling and highest NQR line as 0.052 and 0.026 MHz. Only Vzz is given as a value, and it shows only that the gradient is near zero, since in a metal so small a one may be mostly the k-mesh's noise.", "The remaining notes are on the crystal's structure and ground state.", "The crystal lies 36 meV per atom above another structure of this formula, one from the Materials Project in space group P6_3/mmc."]}, "run_times": {"this_property": ["Our DFT code, r²SCAN single point with electric field gradients, 2 runs (4 atoms, spin-polarised): 56 s (11,664 k-points) and 2.4 min (27,648 k-points) on 16 vCPUs (AMD EPYC).", "Our DFT code, r²SCAN single point (4 atoms, 5,488 k-points, spin-polarised): 39 s on 16 vCPUs (AMD EPYC).", "Together these used 63 vCPU-minutes."]}}